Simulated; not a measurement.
{"formula": "Ca2HoTaO6", "space_group": "P2_1/c", "property": "effective masses", "method": {"name": "r²SCAN without spin–orbit coupling or phonons, as the bare bands' conductivity masses, averaged over each edge's carriers at 300 K", "program": "Our DFT code and BoltzTraP2 26.3.1"}, "notes": ["A carrier's mass is the harmonic mean over directions.", "The distance to the next band is the least at one k-point, among the states within 0.1 eV of the edge.", "Spin–orbit coupling on its heavy atoms can change the masses markedly.", "Real 4f levels, which are left out, can lie within the gap, and then take the place of a band edge.", "Coordinates of k are in the reciprocal axes of the conventional cell.", "The remaining notes are on the crystal's structure and ground state.", "Ho is calculated as trivalent, with its 4f electrons held in the core, so their moment and levels are left out. Its PAW file is pslibrary's, regenerated with an added f projector that was set by agreement with VASP.", "The gap in r²SCAN is usually too narrow, but the 4f levels that are left out, above all Pr's and Tb's, can really lie inside a wide gap, and make the real one narrower still.", "The ground state's values with spin–orbit coupling are our DFT code's without it, plus the changes that VASP finds in r²SCAN, since our DFT code can't add it with our PAW files that hold 4f electrons in the core."], "caution": "Some of these results are doubtful; see the notes after them.", "structure": {"cell": {"a": 5.575, "b": 5.8, "c": 9.77, "beta": 124.72}, "sites": [["Ca", "4e", 0.2617, 0.0538, 0.7469], ["Ho", "2a", 0, 0, 0], ["Ta", "2d", 0.5, 0, 0.5], ["O", "4e", 0.1541, 0.0468, 0.2659], ["O", "4e", 0.2649, 0.6847, 0.0544], ["O", "4e", 0.3849, 0.2145, 0.0646]], "relaxed_in": "r²SCAN", "starting_structure": "a calculated one from the Materials Project"}, "values": {"electron_mass_mₑ": 1.1, "electron_masses_by_direction_mₑ": {"along b": 0.95, "at 12° from the normal to the ab plane": 1.0, "at 12° from a": 1.3}, "electron_density_of_states_mass_mₑ": 1.0, "effective_density_of_conduction_states_at_300_K_per_cm3": 2.6e+19, "conduction_bottom_at": "Γ", "distance_to_the_next_conduction_band_eV": 0.08, "hole_mass_mₑ": 4.2, "hole_masses_by_direction_mₑ": {"at 9° from the normal to the ab plane": 2.1, "along b": 7.5, "at 9° from a": 9.8}, "hole_density_of_states_mass_mₑ": 9.5, "effective_density_of_valence_states_at_300_K_per_cm3": 7.3e+20, "valence_top_at": "zone-boundary point k = (0.5, 0, 0)", "distance_to_the_next_valence_band_eV": 0.0}, "ground_state": {"method": "r²SCAN", "program": "our DFT code", "energy_above_hull_meV_per_atom": 0, "magnetic_order_without_4f_moments": "none"}, "notes_on_the_results": {"notes": ["The remaining notes are on the crystal's structure and ground state.", "Learned potentials relaxed some other structures of this formula and put them higher, and DFT didn't calculate them, so one may still be lower."], "on_the_method": {"known_error": "We have no test on bands as narrow as its holes', whose masses depend strongly on the functional, and whose real carriers often hop as small polarons."}}, "run_times": {"this_property": ["Our DFT code, r²SCAN single point with band energies, 5 runs (20 atoms, 36 k-points): from 14 s (bands at 63 k-points) to 30 s (bands at 320 k-points) on 16 vCPUs (AMD EPYC), summing to 96 s.", "Our DFT code, r²SCAN single point with band energies (20 atoms, 36 k-points, bands at 1 k-point): 10 s on 4 vCPUs (AMD EPYC).", "BoltzTraP2, band interpolation and Boltzmann transport (20 atoms, 14 bands, 578 irreducible k-points): 11 s on 4 vCPUs (AMD EPYC).", "Together these used 27 vCPU-minutes."]}}